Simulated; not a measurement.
{"formula": "K2BiIO6", "space_group": "Fm-3m", "property": "Bader charges", "method": {"name": "r²SCAN, with Bader's analysis of the density", "program": "our DFT code", "known_error": "In our tests on over 100 crystals, our DFT code's and VASP's mean charges of an element differed by 0.01 e in the median, and by about 0.3 e at most, in perchlorates, where our DFT code's match a calculation with all the electrons."}, "notes": ["A Bader charge is not an oxidation state: in a salt it's usually smaller, and in an alloy it also counts how the atoms share the space.", "Our own script averages the atoms' charges, and gives any maximum of the density on a bond between two like atoms of a non-metal or metalloid to those atoms.", "The values leave out spin–orbit coupling.", "The remaining notes are on the crystal's structure and ground state.", "The gap in r²SCAN is typically 20 to 30% too narrow, by our tests.", "With spin–orbit coupling a gap in r²SCAN is usually too narrow, so it needn't be nearer the real one than the gap without."], "structure": {"cell": {"a": 8.377}, "sites": [["K", "8c", 0.25, 0.25, 0.25], ["Bi", "4a", 0, 0, 0], ["I", "4b", 0.5, 0.5, 0.5], ["O", "24e", 0.2744, 0, 0]], "relaxed_in": "r²SCAN", "starting_structure": "a calculated one from the Alexandria database"}, "values": {"mean_charges_e": {"K": 0.86, "Bi": 2.16, "I": 3.62, "O": -1.25}, "mean_basin_volumes_Å3": {"K": 17.6, "Bi": 16.4, "I": 8.5, "O": 14.5}}, "ground_state": {"method": "r²SCAN", "program": "our DFT code", "energy_above_hull_meV_per_atom": 0, "magnetic_order": "none"}, "run_times": {"this_property": ["Our DFT code, r²SCAN single point with Bader charges (10 atoms, 7×7×7 k-mesh): 15 s on 4 vCPUs (Intel Xeon)."]}}